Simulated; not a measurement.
{"formula": "SrRuIrSi2", "space_group": "I-4m2", "property": "Bader charges", "method": {"name": "r²SCAN, with Bader's analysis of the density", "program": "our DFT code", "known_error": "In our tests on over 100 crystals, our DFT code's and VASP's mean charges of an element differed by 0.01 e in the median, and by about 0.3 e at most, in perchlorates, where our DFT code's match a calculation with all the electrons."}, "notes": ["A Bader charge is not an oxidation state: in a salt it's usually smaller, and in an alloy it also counts how the atoms share the space.", "Our own script averages the atoms' charges, and gives any maximum of the density on a bond between two like atoms of a non-metal or metalloid to those atoms.", "Electrons between the atoms, as in an electride, count as an atom's unless the density has a maximum there.", "The values leave out spin–orbit coupling."], "structure": {"cell": {"a": 4.184, "c": 10.329}, "sites": [["Sr", "2a", 0, 0, 0], ["Ru", "2c", 0, 0.5, 0.25], ["Ir", "2d", 0, 0.5, 0.75], ["Si", "4e", 0, 0, 0.3591]], "relaxed_in": "r²SCAN", "starting_structure": "a calculated one from the Alexandria database"}, "values": {"mean_charges_e": {"Sr": 1.4, "Ru": -0.86, "Ir": -1.71, "Si": 0.59}, "mean_basin_volumes_Å3": {"Sr": 17.1, "Ru": 19.9, "Ir": 23.8, "Si": 14.8}}, "ground_state": {"method": "r²SCAN", "program": "our DFT code", "energy_above_hull_meV_per_atom": 0, "magnetic_order": "none"}, "run_times": {"this_property": ["Our DFT code, r²SCAN single point with Bader charges (5 atoms, 972 k-points): 21 s on 4 vCPUs (AMD EPYC)."]}}